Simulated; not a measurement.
{"formula": "Ag2Au3Zn2", "space_group": "Immm", "property": "relaxed structure and formation energy", "method": {"name": "r²SCAN", "program": "dft", "known_error": "On alloys and other crystals with few anions or none in our tests, it missed measured formation enthalpies by 0.05 eV per atom and volumes by 1.5% on average. Its competing phases and elements may have used any of our builds. Put on one zero, their energies agreed within 0.13 meV per atom in nine of ten, but about one magnetic run in fifty ended in another state."}, "notes": ["A learned potential took the relaxation's first steps, and DFT finished it. No distortion of lower symmetry was looked for, except any that an order of spins or orbitals brings, so the crystal may be unstable against one.", "The values with spin–orbit coupling rest on a further run, with no atom moved. All the others leave it out.", "The hull is built from a list of measured and predicted phases of these elements, in the same method. Most of those were relaxed by a learned potential and then loosely by DFT, which in a few left the potential's cell as it was.", "In our tests the cohesive energies of 22 transition metals missed by 0.4 eV per atom on average, and a compound carries its elements' errors in proportion.", "The states at the Fermi level are averaged over about 0.1 eV.", "A label such as Au1 counts that element's sites, in the structure's order.", "The formation energy is relative to fcc Ag, fcc Au and hcp Zn.", "Our list of phases has no other structure of this formula, so none was compared."], "structure": {"cell": {"a": 2.864, "b": 4.195, "c": 19.456}, "sites": [["Ag", "4i", 0, 0, 0.4282], ["Au", "2a", 0, 0, 0], ["Au", "4j", 0.5, 0, 0.2965], ["Zn", "4j", 0.5, 0, 0.1556]], "relaxed_in": "r²SCAN", "before_relaxation": {"source": "a calculated one from the Alexandria database", "space_group": "Immm", "cell": {"a": 2.913, "b": 4.215, "c": 19.724}, "sites": [["Ag", "4i", 0, 0, 0.4278], ["Au", "2a", 0, 0, 0], ["Au", "4j", 0.5, 0, 0.2957], ["Zn", "4j", 0.5, 0, 0.1562]]}}, "values": {"formation_energy_eV_per_atom": -0.099, "energy_above_hull_meV_per_atom": 66, "cohesive_energy_eV_per_atom": 2.81, "band_gap_eV": 0.0, "states_at_fermi_level_per_eV_per_atom": 0.27, "unenhanced_sommerfeld_coefficient_mJ_per_K2_per_mol_of_atoms": 0.63, "density_g_per_cm3": 13.32, "volume_Å3_per_atom": 16.7, "magnetic_order": "none", "formation_energy_with_spin_orbit_eV_per_atom": -0.102, "band_gap_with_spin_orbit_eV": 0.0, "states_at_fermi_level_with_spin_orbit_per_eV_per_atom": 0.27, "dimensions_of_bonding": 3, "is_polar": false, "nearest_neighbours_Å": {"Ag–Zn": 2.66, "Au–Zn": 2.7, "Au–Au": 2.86}, "neighbours": {"Ag": "2 Zn at 2.66 Å, 3 Ag (1 at 2.80 and 2 at 2.86 Å) and 6 Au (4 at 2.90 and 2 at 2.93 Å)", "Au1": "2 Au at 2.86 Å, 8 Ag at 2.90 Å and 4 Zn at 3.35 Å", "Au2": "5 Zn (4 at 2.70 and 1 at 2.74 Å), 6 Au (2 at 2.86 and 4 at 3.12 Å) and 2 Ag at 2.93 Å", "Zn": "2 Ag at 2.66 Å, 7 Au (4 at 2.70, 1 at 2.74 and 2 at 3.35 Å) and 2 Zn at 2.86 Å"}, "lowest_mixture_of_other_formulas": [{"formula": "AgAu2Zn", "space_group": "P4/mmm", "share_of_atoms": 0.571, "formation_energy_eV_per_atom": -0.162, "structure_is_by_analogy": true}, {"formula": "AgAuZn", "space_group": "P6_3/mmc", "share_of_atoms": 0.429, "formation_energy_eV_per_atom": -0.169, "structure_is_by_analogy": true}], "energy_above_that_mixture_meV_per_atom": 66}, "notes_on_the_results": {"notes": ["No lower state came from starting with parallel spins."]}, "run_times": {"relaxation_and_ground_state": ["The learned potential PET-MAD, first guess at the structure, which DFT may not use (7 atoms): 12 s on 4 vCPUs (AMD EPYC).", "r²SCAN single point, 5 runs (7 atoms): from 9 s (336 k-points, light settings) to 21 s (784 k-points) on 4 vCPUs (Intel Xeon), summing to 72 s.", "r²SCAN relaxation, 2 runs (7 atoms, 5 steps): 5 s (405 k-points) and 23 s (784 k-points) on 16 vCPUs.", "r²SCAN single point with band energies (7 atoms, 384 k-points, bands at 370 k-points): 8 s on 16 vCPUs (AMD EPYC).", "r²SCAN single point with density of states (7 atoms, 200 k-points, 1,600-point k-mesh for the density of states): 23 s on 4 vCPUs (Intel Xeon).", "r²SCAN+SOC single point with density of states (7 atoms, 200 k-points, 1,600-point k-mesh for the density of states): 20 s on 16 vCPUs (AMD EPYC).", "Together these used 22 vCPU-minutes."]}}